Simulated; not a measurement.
{"property": "XPS core-level shifts at a defect", "host": "silicon", "formula": "Si", "space_group": "Fd-3m", "defect": "Bi on a site of Si next to Ga on a site of Si", "symbol": "Bi_Si–Ga_Si(0)", "charge": 0, "series": ["Core-level shifts of Bi in silicon", "Core-level shifts of Ga in silicon", "Core-level shifts of the host's atoms around a guest on a site of Si next to Ga on a site of Si in silicon"], "method": "Every value is calculated by DFT, and not measured, in the plane-wave PAW program VASP 6.6.1. The cell has 216 sites, on a lattice from r²SCAN in our DFT code, with one mean-value k-point, a cutoff of 410 eV, a finer grid for the density than usual and the PAW files Bi_d, Ga_d_GW and Si_GW. The start is the lowest state of this charge in an earlier search of many sites, shapes and spins, in r²SCAN and HSE06. Its relaxation is in the meta-GGA r²SCAN, as a closed shell. That state's bonds, charges and core levels are used to choose at most three atoms, within 5.5 Å of the defect. On that structure, r²SCAN, the screened hybrid HSE06 and the GGA PBEsol give each one's binding energy as the difference of two total energies (ΔSCF), without and with a whole core hole. Its electron leaves the cell, the valence electrons relax, and the atoms and the other core electrons are held. The hole has no spin, and there is no spin–orbit coupling. Such an energy holds a constant of the PAW file, so only its shift is given, from a reference in the same supercell. Our own code aligns each cell with the perfect one by its far atoms' core levels, and takes out the potential of a charged defect's images, as Kumagai and Oba's point charges (Phys. Rev. B 89, 195205) in the crystal's calculated static permittivity. The warm-ups start from neutral atoms' density, which in a charged cell draws a harmless warning from VASP's mixer (BRMIX).", "definitions": "A positive shift is to a higher binding energy. It's that between two peaks of one sample, with one Fermi level, in the limit of few defects. A defect that moves the Fermi level also moves all the peaks together, which isn't counted. A charged defect's own potential is counted, with no screening by free carriers or by a nearby defect of the other sign. The initial-state part is from the Kohn–Sham core level in the ground state, and the screening part is the rest, which is negative where the electrons screen the hole better than at the reference. The final state is the one that an SCF with a closed shell reached, and there are no satellites, widths or intensities. Few atoms lie beside a dilute defect, so a shift doesn't show that its peak could be seen. A small v is a vacancy.", "lab_check": "This method missed its lab check, whose mark was a mean miss of 25%. On 36 shifts of a host's atom with one or two known bonds changed, r²SCAN's mean miss was 0.63 eV, or 56% of the measured shifts' mean size (59% in HSE06 and 52% in PBEsol). Of the 34 that were measured at 0.3 eV or more, it gave 33 the right sign and 1 almost no shift, but it gave the smaller shift of Si–H in silicon the wrong sign. All are lines of O, C, Si, Ge or As, so no metal's line was checked, and none was measured at a lone defect in a bulk crystal. They are of the same bond at a surface, at an interface or in a film, where its strain, screening and charge differ. Our shift was too large in 13 of the 14 where our defect was charged (mostly O–H), and too small in 15 of the 22 where it was neutral. On 6 shifts between two forms of a guest, mostly in heavily doped or implanted samples, r²SCAN's mean miss was 2.55 eV (89%), with every sign right. Most of that miss is from two shifts in SiO₂ between forms of opposite charge, which it made about 2.5 times too large.", "known_error": "In our tests in r²SCAN, a cell about twice as large moved 35 shifts at 16 charged defects by a mean 0.02 eV (1.5% of their mean size) and at most 0.08, and 12 shifts at 6 neutral ones by a mean 0.04 eV (6%) and at most 0.15, at a deep defect in silicon. A cutoff of 600 eV with harder PAW files for the light elements moved 20 shifts by a mean 0.01 eV (0.7%). Like atoms' core levels in the perfect cells differ by up to 0.04 eV, and mostly by under 0.01, so a shift of under 0.1 eV means little. Searching 61 defects again, with three times the random moves, found a lower state at 7 of their 183 stable charges (4%).", "notes": ["With one k-point, atoms that should be alike beside a deep defect in silicon can differ in their places and shifts, and the most shifted of them is the one given. ", "Bi's PAW file holds its 5s and 5p shells frozen. It wasn't tested, but in our tests on gas molecules such files made W's and Pt's 4f shifts 31 and 4% larger than all-electron ΔSCF's in PySCF.", "In our tests on a few gas molecules, the frozen core of this PAW file for Si made Si 2p shifts about 10% larger than all-electron ΔSCF's in PySCF with bonds to F or Cl, and about 20% with bonds to O."], "lines": [{"line": "Bi 4f", "atom": "Bi1", "which": "the defect's own Bi", "neighbours_in_r²SCAN": "3 Si at 2.61 Å and 1 Ga at 2.67 Å", "against": "the line of Bi_Si(+1) in the same crystal", "shift_eV": {"r²SCAN": -0.61, "HSE06": -0.62, "PBEsol": -0.56}, "agreement_between_methods": "The three methods agree on the sign. They span 0.06 eV, or 10% of their mean size.", "parts_in_r²SCAN_eV": {"initial_state": -0.62, "screening": 0.01}, "alignment_and_images_included_in_r²SCAN_eV": -0.22, "reference_sites_in_r²SCAN": [{"neighbours": "4 Si at 2.62 Å"}]}, {"line": "Ga 2p", "atom": "Ga2", "which": "the defect's own Ga", "neighbours_in_r²SCAN": "3 Si at 2.36 Å and 1 Bi at 2.67 Å", "against": "the line of Ga_Si(-1) in the same crystal", "shift_eV": {"r²SCAN": 0.67, "HSE06": 0.69, "PBEsol": 0.62}, "agreement_between_methods": "The three methods agree on the sign. They span 0.07 eV, or 11% of their mean size.", "parts_in_r²SCAN_eV": {"initial_state": 0.66, "screening": 0.01}, "alignment_and_images_included_in_r²SCAN_eV": 0.26, "reference_sites_in_r²SCAN": [{"neighbours": "4 Si at 2.38 Å"}]}, {"line": "Si 2p", "atom": "Si3", "which": "the Si whose bonds the defect changes most, or one of several such, which is on or near a site of its own, 2.4 Å from the nearest part of the defect", "neighbours_in_r²SCAN": "3 Si at 2.34 Å and 1 Ga at 2.36 Å", "against": "the line of Si in the perfect crystal", "shift_eV": {"r²SCAN": -0.37, "HSE06": -0.38, "PBEsol": -0.33}, "agreement_between_methods": "The three methods agree on the sign. They span 0.05 eV, or 14% of their mean size.", "parts_in_r²SCAN_eV": {"initial_state": -0.34, "screening": -0.03}, "alignment_and_images_included_in_r²SCAN_eV": 0.04, "reference_sites_in_r²SCAN": [{"neighbours": "4 Si at 2.36 Å"}]}], "structure_in_r²SCAN": {"shape": "One Bi lies on a 4-fold site of Si, with 3 Si at 2.61 Å and 1 Ga at 2.67 Å. One Ga lies 0.39 Å from a 4-fold site of Si, with 3 Si at 2.36 Å and 1 Bi at 2.67 Å. Those two atoms are 2.67 Å apart.", "largest_force_eV_per_Å": 0.02, "triplet_above_the_closed_shell_at_this_structure_and_k_point_eV": 1.03, "nearest_and_most_shifted_atoms": {"columns": "atom, x, y and z (Å from the defect's middle), and initial-state shift (eV; Bi 4f, Ga 2p and Si 2p) from its own site in the perfect crystal, or for one of the defect's own atoms from its reference", "rows": ["Bi1 0.771 0.770 -0.770 -0.62", "Ga2 -0.771 -0.769 0.770 +0.66", "Si3 -1.971 0.864 1.970 -0.34", "Si4 0.862 -1.970 1.971 -0.34", "Si5 -1.972 -1.969 -0.863 -0.34", "Si6 2.316 -0.661 -2.318 +0.21", "Si7 2.315 2.318 0.661 +0.21", "Si8 -0.661 2.317 -2.315 +0.21", "Si9 -3.301 -0.528 3.300 -0.10", "Si10 -3.302 -3.300 0.529 -0.10", "Si11 -0.531 -3.300 3.301 -0.10", "Si12 2.187 -0.553 3.287 -0.03", "Si13 2.187 -3.286 0.554 -0.03", "Si14 -0.555 2.189 3.287 -0.03", "Si15 -0.556 -3.286 -2.188 -0.03", "Si16 -3.289 2.189 0.554 -0.03"]}, "references": {"Bi_Si(+1)": "One Bi lies on a 4-fold site of Si, with 4 Si at 2.62 Å.", "Ga_Si(-1)": "One Ga lies on a 4-fold site of Si, with 4 Si at 2.38 Å."}, "primitive_cell_Å": ["0.0000 2.7221 -2.7221", "-2.7221 -2.7221 0.0000", "0.0000 2.7221 2.7221"], "supercell_matrix": [[-3, -6, -3], [-3, 0, 3], [-3, 0, -3]], "nearest_image_Å": 16.3}, "run_times": ["r²SCAN relaxation in VASP, with core levels and a triplet's single point, 3 runs (216 atoms): 1,546 to 2,488 s each on 16 vCPUs (AMD EPYC, Intel Xeon).", "r²SCAN relaxation of the perfect cell in VASP, with core levels (216 atoms): 643 s on 16 vCPUs (AMD EPYC).", "r²SCAN single point in VASP, and its Bader charges in critic2 (216 atoms): 1,472 s on 16 vCPUs (AMD EPYC).", "r²SCAN single points without a core hole and with each, in VASP, from a semilocal warm-up, 4 runs (216 atoms): 589 to 1,825 s each on 16 vCPUs (AMD EPYC, Intel Xeon).", "HSE06 single point without a core hole, in VASP, from a semilocal warm-up, 4 runs (216 atoms): 1,165 to 1,878 s each on 16 vCPUs (AMD EPYC, Intel Xeon).", "HSE06 single point with a core hole, in VASP, from a semilocal warm-up, 6 runs (216 atoms): 1,241 to 2,173 s each on 16 vCPUs (AMD EPYC, Intel Xeon).", "PBEsol single points without a core hole and with each, in VASP, from a semilocal warm-up, 4 runs (216 atoms): 281 to 1,148 s each on 16 vCPUs (AMD EPYC, Intel Xeon).", "PBEsol single point without a core hole, in VASP, from a semilocal warm-up (216 atoms): 143 s on 16 vCPUs (Intel Xeon)."]}